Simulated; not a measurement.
{"material": "amorphous Si₉₅Ba₅ oxynitride with 19% N", "family": "silicate glasses and oxynitrides", "design": {"base": "Si", "second": "Ba", "second_percent": 5, "third": null, "third_percent": 0, "fourth": null, "fourth_percent": 0, "nitrogen": 19}, "nominal_atomic_percent": {"Ba": 1.8, "N": 12.17, "O": 51.87, "Si": 34.16}, "method": "One cell of this glass, which learned potentials quenched from the melt and DFT then relaxed. One cell's values scatter about the glass's. Springs kept the hot anions from pairing. So fast a quench leaves more disorder than a real glass has, and the composition may really crystallise or unmix. VASP then calculated the cells in r²SCAN+rVV10 at one k-point, without spin. A cell counts as relaxed if no force is over 0.15 eV/Å. A learned potential proposes how the ions follow a strain or a field, and directions in which it slides are pinned. That can leave one cell's modulus a fifth too high. The moduli are Voigt's averages, an upper bound. Neighbours are counted within 1.32 times the cation's usual distance to its three nearest anions, and their means are over the cations. The mean bond length averages each kind of bond's median. The formation energy is from the elements' crystals and molecules, whose runs had their own cutoff and k-meshes, with no correction. The electrons' responses are plain r²SCAN's. The spectrum is of independent electrons on a finer mesh, with the empty bands raised by HSE06's shift. Tauc's line is fitted where α is 30,000 to 200,000 per cm, and no gap is given where it ends well below the cells' lowest transitions. The index is at 633 nm, from ε∞ in a finite field, with that spectrum's dispersion.", "check_against_measurements": {"summary": "Against measurements on dense films and bulk glasses of oxides and oxynitrides, this method's mean error, and its root-mean-square error in a change, were: density 1% low and 5% (45 cases); Young's modulus 18% low and 21% (29 cases); index 1% high and 3% (34 cases); dielectric constant κ 3% low and 37% (76 cases); Tauc gap 13% low and 23% (31 cases, and 1 with no value). Over amorphous materials of all sorts, they were 1% high and 2% for 50 bond lengths, and 1% high and 13% for 53 coordination numbers. No formation energy or thermal conductivity was compared.", "properties": {"density": {"bar": "met", "least_change_taken_as_resolved": "12%"}, "Young's modulus": {"bar": "missed, with an error in a change of 21% (23% among films), against a bar of 11% and 64% for predicting no change", "least_change_taken_as_resolved": "26%"}, "refractive index": {"bar": "missed, with an error in a change of 4.1% among films, against a bar of 3.5% and 19% for predicting no change", "least_change_taken_as_resolved": "7%"}, "dielectric constant κ": {"bar": "missed, with an error in a change of 37% (45% among films), against a bar of 15% and 90% for predicting no change", "least_change_taken_as_resolved": "57%"}, "Tauc gap": {"bar": "missed, with an error in a change of 23%, against a bar of 9% and 39% for predicting no change", "least_change_taken_as_resolved": "26%"}, "mean bond length": {"bar": "missed, with an error in a change of 2.7% among films, against a bar of 2% and 22% for predicting no change", "least_change_taken_as_resolved": "4%"}, "mean coordination number": {"bar": "missed, with an error in a change of 13% (15% among films), against a bar of 10% and 69% for predicting no change", "least_change_taken_as_resolved": "17%"}}}, "atoms_in_the_cell": {"Ba": 2, "N": 12, "O": 50, "Si": 33}, "density_g_per_cm3": 2.56, "youngs_modulus_gpa": 76.038, "mean_coordination": 4.086, "mean_bond_length_angstrom": 1.77, "formation_energy_ev_per_atom": -2.507, "static_dielectric_constant": 5.018, "refractive_index": 1.579, "tauc_gap_ev": 5.339, "bulk_modulus_gpa": 44.03, "shear_modulus_gpa": 31.364, "electronic_dielectric_constant": 2.454, "hse06_gap_between_levels_at_gamma_ev": 4.62, "failures": [], "structure_from_the_learned_potential": {"cubic_cell_side_angstrom": 11.218, "positions_angstrom": {"Ba": [[6.972, 4.939, 2.158], [4.525, 6.819, 10.336]], "N": [[3.349, 9.171, 0.332], [2.067, 2.227, 1.968], [10.651, 8.728, 2.934], [1.539, 10.565, 2.163], [3.244, 6.441, 7.548], [4.077, 0.769, 2.232], [9.716, 10.906, 2.367], [7.599, 8.95, 7.911], [1.491, 7.122, 9.632], [8.094, 9.206, 10.835], [5.495, 9.174, 9.855], [3.798, 2.814, 11.015]], "O": [[6.405, 7.283, 0.864], [4.801, 0.368, 10.758], [9.892, 2.726, 10.065], [2.265, 5.255, 0.257], [9.378, 2.23, 3.066], [6.879, 4.049, 9.585], [9.097, 5.256, 3.262], [7.326, 2.625, 7.449], [10.882, 9.577, 0.389], [0.554, 5.48, 7.597], [5.849, 9.96, 1.289], [4.934, 6.049, 5.349], [3.016, 10.015, 7.114], [9.558, 7.1, 7.449], [1.924, 7.873, 2.362], [2.316, 0.868, 4.384], [4.773, 3.539, 2.21], [1.333, 0.707, 6.981], [1.269, 2.891, 10.655], [9.232, 4.719, 8.284], [5.161, 2.179, 8.793], [8.373, 10.155, 4.518], [1.127, 9.955, 5.268], [1.383, 10.075, 9.098], [5.766, 10.5, 4.07], [10.01, 5.317, 5.727], [11.166, 3.683, 4.189], [11.005, 1.05, 4.848], [3.833, 9.461, 2.977], [2.965, 7.99, 5.345], [9.653, 11.202, 9.914], [11.172, 5.157, 10.254], [6.837, 4.044, 5.292], [2.584, 4.548, 9.08], [8.776, 4.891, 10.981], [9.16, 2.705, 5.607], [7.158, 6.451, 6.578], [7.946, 8.75, 2.387], [10.839, 3.632, 1.168], [10.44, 8.694, 9.331], [0.329, 6.228, 3.7], [7.569, 6.536, 9.139], [1.025, 8.288, 7.282], [11.103, 1.126, 0.581], [8.528, 1.479, 0.632], [7.32, 0.719, 2.798], [2.972, 0.917, 8.992], [0.124, 6.779, 1.037], [5.502, 4.507, 7.453], [7.029, 1.245, 5.318]], "Si": [[0.393, 7.366, 2.566], [1.914, 5.901, 8.371], [3.854, 2.44, 1.577], [4.698, 9.981, 11.061], [7.59, 2.658, 5.867], [2.402, 0.723, 2.752], [1.146, 0.371, 5.391], [6.174, 3.305, 8.334], [10.202, 4.078, 10.95], [0.949, 6.198, 11.006], [2.036, 9.033, 6.237], [4.161, 1.553, 9.895], [4.955, 10.575, 2.67], [2.669, 9.226, 1.847], [10.387, 5.153, 4.152], [11.138, 10.11, 1.909], [0.771, 2.454, 0.928], [7.17, 0.029, 4.278], [7.107, 8.696, 1.005], [3.697, 6.771, 6.075], [8.769, 1.046, 2.171], [7.06, 9.18, 9.42], [7.977, 7.371, 7.707], [10.232, 2.407, 4.431], [2.528, 3.882, 10.549], [2.195, 11.069, 8.089], [0.782, 8.561, 8.89], [9.135, 9.51, 3.19], [6.161, 5.261, 6.171], [9.748, 9.641, 10.452], [9.783, 1.301, 10.818], [8.152, 5.063, 9.468], [10.193, 5.625, 7.269]]}}, "structure_relaxed_by_dft": {"cubic_cell_side_angstrom": 11.205, "positions_angstrom": {"Ba": [[6.967, 4.959, 2.156], [4.503, 6.821, 10.301]], "N": [[3.348, 9.168, 0.323], [2.075, 2.225, 1.969], [10.635, 8.717, 2.932], [1.539, 10.559, 2.158], [3.267, 6.471, 7.564], [4.079, 0.768, 2.238], [9.693, 10.891, 2.366], [7.584, 8.943, 7.89], [1.488, 7.121, 9.627], [8.083, 9.196, 10.821], [5.5, 9.175, 9.843], [3.798, 2.813, 11.01]], "O": [[6.392, 7.267, 0.854], [4.812, 0.376, 10.747], [9.877, 2.728, 10.057], [2.261, 5.252, 0.271], [9.337, 2.235, 3.067], [6.879, 4.042, 9.588], [9.112, 5.282, 3.237], [7.324, 2.618, 7.451], [10.877, 9.562, 0.391], [0.568, 5.473, 7.585], [5.843, 9.941, 1.289], [4.92, 6.028, 5.341], [3.0, 9.988, 7.11], [9.558, 7.095, 7.431], [1.909, 7.872, 2.336], [2.322, 0.858, 4.39], [4.795, 3.532, 2.209], [1.323, 0.705, 6.97], [1.27, 2.894, 10.651], [9.227, 4.715, 8.274], [5.145, 2.186, 8.777], [8.367, 10.13, 4.525], [1.108, 9.939, 5.26], [1.363, 10.066, 9.09], [5.755, 10.466, 4.079], [10.008, 5.304, 5.712], [11.159, 3.674, 4.168], [10.992, 1.045, 4.811], [3.826, 9.446, 2.968], [2.929, 7.964, 5.331], [9.643, 11.187, 9.908], [11.162, 5.152, 10.237], [6.838, 4.03, 5.28], [2.59, 4.551, 9.076], [8.77, 4.905, 10.973], [9.162, 2.698, 5.615], [7.165, 6.448, 6.541], [7.929, 8.731, 2.389], [10.827, 3.638, 1.174], [10.413, 8.669, 9.325], [0.359, 6.219, 3.705], [7.554, 6.532, 9.111], [1.0, 8.272, 7.275], [11.081, 1.133, 0.597], [8.502, 1.472, 0.629], [7.297, 0.69, 2.797], [2.968, 0.91, 8.986], [0.106, 6.76, 1.04], [5.512, 4.51, 7.448], [7.023, 1.241, 5.312]], "Si": [[0.386, 7.354, 2.565], [1.925, 5.904, 8.361], [3.863, 2.437, 1.583], [4.698, 9.979, 11.045], [7.59, 2.65, 5.868], [2.406, 0.723, 2.756], [1.135, 0.366, 5.381], [6.171, 3.304, 8.332], [10.192, 4.082, 10.943], [0.947, 6.196, 10.999], [2.011, 9.01, 6.229], [4.156, 1.557, 9.888], [4.953, 10.561, 2.673], [2.663, 9.218, 1.835], [10.394, 5.151, 4.139], [11.123, 10.109, 1.908], [0.773, 2.46, 0.938], [7.157, 0.011, 4.288], [7.098, 8.682, 1.002], [3.684, 6.759, 6.066], [8.742, 1.042, 2.171], [7.056, 9.165, 9.4], [7.975, 7.369, 7.677], [10.214, 2.406, 4.422], [2.534, 3.884, 10.544], [2.185, 11.055, 8.083], [0.769, 8.548, 8.885], [9.124, 9.491, 3.19], [6.162, 5.254, 6.154], [9.736, 9.623, 10.448], [9.768, 1.302, 10.808], [8.146, 5.065, 9.455], [10.191, 5.617, 7.253]]}}, "run_times": ["melt and quench on the learned potential PET-MAD-S 1.6 (with VASP's single points, to correct its pressure), 6 runs (97 to 100 atoms): 5,635 to 6,951 s each on 4 vCPUs (AMD EPYC).", "r²SCAN+rVV10 relaxation in VASP, 6 runs (97 to 100 atoms): 338 to 696 s each on 16 vCPUs (AMD EPYC, Intel Xeon).", "r²SCAN response to a field in VASP, 4 runs (97 to 100 atoms): 760 to 961 s each on 16 vCPUs (Intel Xeon).", "r²SCAN response to a field in VASP (again, by damped steps, as the Born charges had missed their sum rule), 2 runs (97 to 100 atoms): 1,122 to 1,528 s each on 16 vCPUs (AMD EPYC, Intel Xeon).", "r²SCAN+rVV10 force constants in VASP, 4 runs (97 to 100 atoms): 405 to 521 s each on 16 vCPUs (AMD EPYC, Intel Xeon).", "r²SCAN+rVV10 elastic constants in VASP, 6 runs (97 to 100 atoms): 737 to 1,424 s each on 16 vCPUs (AMD EPYC, Intel Xeon).", "HSE06 levels in VASP, 4 runs (97 to 100 atoms): 136 to 256 s each on 16 vCPUs (AMD EPYC, Intel Xeon).", "r²SCAN optical spectrum in VASP, 4 runs (97 to 100 atoms): 399 to 870 s each on 16 vCPUs (AMD EPYC, Intel Xeon)."]}